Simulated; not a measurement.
{"formula": "BaSi2O4(OH)2·2H2O", "space_group": "P2_1/c", "property": "refractive index and optical absorption", "method": {"name": "r²SCAN by independent particles, moved to HSE06's gap, without excitons, local fields, phonons or spin–orbit coupling", "program": "dft", "known_error": "In our tests on 54 crystals with direct gaps over 1.2 eV, it missed the refractive index measured below the gap by 3% on average, while Abbe numbers were about a quarter too high, and absorption near the edge was often only half the measured."}, "notes": ["The onsets share the error of HSE06's gap. In our tests on 19 crystals other than halides to which it gave over 6 eV, HSE06 missed the measured gap, mostly an edge of absorption, by 0.65 eV on average, and was usually too narrow.", "The remaining notes are on the crystal's structure and ground state.", "The gap in r²SCAN is typically 20 to 30% too narrow, by our tests."], "values": {"refractive_index_at_long_wavelengths": 1.58, "electronic_permittivity": 2.49, "refractive_index_at_589_nm": 1.59, "refractive_index_at_589_nm_by_polarisation": {"along b": 1.58, "at 8° from c": 1.58, "nearly perpendicular to the bc plane": 1.6}, "birefringence_at_long_wavelengths": 0.024, "birefringence_at_589_nm": 0.024, "abbe_number": 78, "onset_of_direct_absorption_at_1_per_μm_eV": 7.41, "onset_above_band_gap_eV": 0.39, "onset_of_direct_absorption_at_10_per_μm_eV": 8.55, "direct_absorption_at_589_nm_per_μm": 0, "efficiency_of_an_ideal_solar_cell_0.5_μm_thick_by_direct_absorption_percent": 0.0}, "measured": ["Measured: refractive index 1.587 (krauskopfite, at 589 nm, single value)."], "structure": {"cell": {"a": 7.859, "b": 10.577, "c": 8.447, "beta": 94.83}, "sites": [["Ba", "4e", 0.2042, 0.1487, 0.1237], ["H", "4e", 0.0036, 0.6113, 0.0464], ["H", "4e", 0.0677, 0.6383, 0.726], ["H", "4e", 0.1142, 0.0833, 0.8024], ["H", "4e", 0.1681, 0.0379, 0.4949], ["H", "4e", 0.182, 0.6705, 0.2367], ["H", "4e", 0.415, 0.5672, 0.1593], ["Si", "4e", 0.299, 0.7451, 0.9683], ["Si", "4e", 0.4904, 0.1165, 0.7735], ["O", "4e", 0.0053, 0.5697, 0.671], ["O", "4e", 0.1212, 0.1194, 0.4577], ["O", "4e", 0.1441, 0.7098, 0.3374], ["O", "4e", 0.2341, 0.6286, 0.0684], ["O", "4e", 0.306, 0.1508, 0.8214], ["O", "4e", 0.3564, 0.634, 0.5827], ["O", "4e", 0.4659, 0.7107, 0.8731], ["O", "4e", 0.4827, 0.0302, 0.2807]], "relaxed_in": "r²SCAN", "starting_structure": "a measured one from the Crystallography Open Database"}, "ground_state": {"method": "r²SCAN", "program": "dft", "energy_above_hull_meV_per_atom": 0, "magnetic_order": "none"}, "notes_on_the_results": {"notes": ["Every transition is moved up by 1.14 eV, which makes the least direct gap 7.02 eV, as in HSE06. That is also its band gap.", "The transition across r²SCAN's least direct gap, at Γ, is weak: its Kane energy 2|p|²/m is 0.27 eV, as a mean over polarisations. That is summed over the 2 transitions within about 0.03 eV of the lowest. The first transition at that point whose mean Kane energy is 1 eV or more lies 1.11 eV higher.", "Direct absorption that is under 1 per μm, but can still matter in a thick piece, begins at the least direct gap of 7.02 eV.", "Some polarisation reaches 1 per μm at 7.26 eV, and at 7.84 eV all of them do, a spread of 0.58 eV. The first polarisation lies at 19° from c and the last at 25° from a, 79° apart.", "Up to 14 eV, the mean ε₂, smoothed by 0.1 eV, has peaks of 2.4 at 10.3 eV and 2.4 at 11.0 eV."]}, "run_times": {"this_property": ["HSE06 single point with band energies (68 atoms, 8 k-points, bands at 4 k-points): 38 s on 32 vCPUs (AMD EPYC).", "r²SCAN single point with independent-particle optics (68 atoms, 24 k-points, 12-point k-mesh for the optics, 341 bands, k·p interpolation between the k-points): 57 s on 16 vCPUs (AMD EPYC).", "r²SCAN single point with independent-particle optics (68 atoms, 24 k-points, 1 k-point for the optics, 140 empty bands): 31 s on 16 vCPUs (AMD EPYC).", "Together these used 44 vCPU-minutes."]}}